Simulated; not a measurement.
{"film": "amorphous In–Zn oxide (In:Zn = 1:1)", "defect": "one added H", "series": "Added H atoms in amorphous In–Zn oxide (In:Zn = 1:1), from site to site", "method": "Plane-wave PAW DFT in our DFT code, at the one k-point (¼, ¼, ¼) and at the film's own fixed lattice. r²SCAN found the structures, with the middle of a smooth cutoff at 330 eV in the searches and then at 540 eV. HSE06, DD-PBE0 and HISS are single points at those structures, at 510 eV. DD-PBE0 has 1/ε∞ = 0.248 of exact exchange, by the film's calculated ε∞, and HISS is a double range-separated hybrid. An even number of electrons was relaxed without spin, and then tested for a lower magnetic state in r²SCAN, but in the hybrids only at saddles with a narrow gap. \"HSE06, relaxed\" is no single point, but has each structure converged again in HSE06. At each charge DFT relaxed starting structures about the site, and for a full shell that stayed there a learned potential proposed more. The lowest form at the site was taken, which needn't be the lowest in the cell. Where hops were searched, it then settled, step by step, into any lower minimum that it reaches with its electrons kept, either over less than 0.2 eV or, if that minimum is no hop away, by a way no higher than its lowest hop. Values are for the settled form unless they say otherwise. H was searched throughout one sphere, of radius 3.5 Å about an O, so its forms lie at different places. At +1 it's a hydroxyl. At −1 it was searched as H⁻ on metal, and separately as a hydroxyl beside two electrons that metals trap within 4.2 Å of the H, and a level takes the lower of those in each method unless it says otherwise. That second search mostly began by drawing two metals together as the O between them made way. It had no learned potential, hops or settling, so how fast its form arises is unknown, and charge 0 wasn't started from it. A formation energy has the Fermi level at the conduction edge, counts O from ½O₂ and H from ½H₂ at rest, and has Kumagai and Oba's correction for a charge's images. A level (q/q′) is the Fermi level at which those charges tie. Levels are counted from the same method's conduction edge in the perfect cell, with its atoms at rest, so a negative one is in the gap and a positive one in the band. That edge is at Γ, from a 2×2×2 mesh. Electrons that spread over more than a quarter of the atoms are the band's, and give no value. Atoms' shares and charges, lengths and harmonic wavenumbers are r²SCAN's. A free energy adds the ideal gas and three modes for each atom that comes or goes, and no other change in the film's vibrations or edges. To see whether the glass itself had relaxed, each full shell's form was undone, with any missing O put back in the best of up to 25 holes. A form one hop away wasn't, and may include such a gain. It's the end of one of the lowest few hops, and others may end lower. In, Ga and Zn count as bonded to O within 2.65, 2.35 and 2.5 Å, and to H within 2.45, 2.2 and 2.25. A bond to O is broken or made if it passes that by 0.15 Å on both sides. Coordinates are in Å from the O, the vacant site, the H or the middle of two H.", "film's_making": "The film is modelled by 7 cubic, periodic and stoichiometric cells of 162 atoms, with no surface and no hydrogen of their own. A learned potential cooled each from a melt, at 10 K/ps from 1,900 to 700 K, at no pressure. 5 more of this film's cells were dropped for beginning to crystallise. r²SCAN relaxed the cells to zero pressure, though a cube keeps a shear stress of about 1 GPa, and aged them: it put a vacancy (neutral, and +2) or a proton at each O, or a hydride beside each metal atom, relaxed, undid that and relaxed again, and kept any form that was over 0.04 eV lower with no O–O or metal–metal bond. A wider search can still find lower ones. A sputtered or ALD film isn't made so, and its structure may differ.", "known_errors": "At 34 sites r²SCAN's search was repeated with twice the effort and another seed. Of their 60 forms, 49 kept their energy within 0.05 eV. Seven came out lower, by up to 0.4 eV (about 30% of r²SCAN's gap), and four higher, by up to 0.75. Forms in five compositions were relaxed again in cells eight times as large, in r²SCAN at the lower cutoff and with no new search. Some bare vacancies then gave their electrons to the band, and fell by 0.4 to 1.5 eV (30% of r²SCAN's gap or more), so the small cell can hold forms that a film wouldn't. They were all three neutral ones whose filled level lay within 0.3 eV of the conduction edge, three of 13 from there to 0.7, and seven of nine at +1 within 0.6, but none of 13 deeper forms. With electrons kept at the defect, 39 levels moved by 0.05 eV (root mean square; 4% of that gap), and 81 formation energies by 0.06, but 20 others, in which more than five atoms move over 0.5 Å, by 0.18 (15%). At the same structures, 16 r²SCAN levels differed in VASP by 0.04 eV, and 40 formation energies by 0.07 (root mean squares; 3 and 5% of the gap). From each method's conduction edge, 29 levels lay on average 0.57 eV higher in r²SCAN than in the RPA with G₀W₀'s edge, and 0.40 higher in HSE06 (19 and 14% of G₀W₀'s gap). DD-PBE0's and HISS's differed from the RPA's by 2 and 5% of it (root mean squares), though their gaps are 17% wider. Those tests were made before the hydroxyl was searched at −1. With about twice the starts its energy stayed within 0.05 eV at 17 of 24 sites, fell at six, by up to 0.3 eV (about 25% of r²SCAN's gap), and rose at one, by 0.4. A site then also starts from the whole cell's other minima, which lowered about one in eight, by a median of 0.3 eV and up to 1.2. Others may be missed by as much. In cells eight times as large, 20 forms with two electrons trapped beside one H were relaxed again too. Five of the nine whose filled level lay over r²SCAN's conduction edge or within 0.3 eV of it gave them to the band, but none of 11 deeper ones. With their electrons kept, their levels moved by 0.05 eV (root mean square; 3% of r²SCAN's gap). With the hydroxyl, 13 r²SCAN levels differed in VASP by 0.02 eV (2% of the gap), and 11 lay on average 0.57 eV over the RPA's, HSE06's 0.36 over, DD-PBE0's 0.04 under and HISS's 0.06 over (19, 12, 1 and 2% of G₀W₀'s gap). The correction for images puts its whole charge at the H, which by a model of two point charges lowers its level by about 0.02 eV.", "lab_check": "We found no measured thermodynamic level or formation energy of this defect in an amorphous film, so those and their trends with composition are unchecked. r²SCAN and HSE06 make H a shallow donor in crystalline ZnO, In₂O₃ and β-Ga₂O₃, as H or muonium is observed to be, while DD-PBE0 and HISS put its (+1/−1) level 0.3 eV under β-Ga₂O₃'s conduction edge. In dense amorphous InGaZnO₄ each method makes the lowest H⁺ stabler than the lowest H⁻ up to the conduction edge, in all eight cells, and in HSE06 no neutral atom was stable at any of 58 sites, as measured carriers and muons imply. A hydroxyl beside two trapped electrons, which was searched after that check, is stabler than the cell's lowest H⁺ at the edge in one of them in DD-PBE0 and HISS, and in none in r²SCAN or HSE06. With no bar set, H⁻'s filled level there (at the 50 or so sites where it stood out from the valence band) was on average 27% shallower in HSE06 than a measured state that grows with H but may be OH's, and 3 to 6% deeper in HISS and DD-PBE0. Five of hydrogen's harmonic wavenumbers in crystalline ZnO and In₂O₃ were 5.3% from measured ones in r²SCAN (root mean square, with the stretches' anharmonicity taken out), which just misses our bar of 5%. HSE06's gap of amorphous InGaZnO₄ is 21% under measured ones, and DD-PBE0's and HISS's are 8 to 9% over.", "cell": {"atoms": "In36 Zn36 O90", "side_Å": 12.68, "film's_density_g/cm³": 6.32}, "site": "cell 3, site 153, an O that was chosen at random, apart from its cell's others", "cell's_gap_eV": {"r²SCAN": 0.83, "HSE06": 1.87, "DD-PBE0": 2.53, "HISS": 2.76, "HSE06, relaxed": 1.94}, "calculated_static_permittivity_in_the_correction": 14.6, "charges": [{"charge": "+1", "starting_structures": "48, of which 7 went to another place or bonding", "hydrogen_is": "a hydroxyl", "hydrogen": [{"nearest_O_Å": 1.065, "next_O_Å": 1.36, "between_those_O_Å": 2.43, "nearest_O's_metals": "In at 2.15 Å (6 O), In at 2.24 Å (5 O), In at 2.36 Å (6 O)", "Bader_charge_e": 0.63}], "from_the_chosen_site_Å": 3.36, "film's_change": {"furthest_move": "Zn by 1.29 Å", "move_over_0.5_Å": "2 Zn, 4 O and 2 In", "bonds_broken": "4 In–O and 3 Zn–O", "bonds_made": "3 In–O and 2 Zn–O"}, "atoms_within_3.5_Å_xyz": "H 0.00 0.00 0.00; O -0.35 0.76 0.66; O 0.46 -0.90 -0.92; In -0.11 -0.19 2.58; In 1.17 2.35 0.27; In -1.35 -1.72 -1.63; In 1.02 0.30 -2.59; In -2.70 0.60 0.67; In 2.34 -1.63 -0.01; O -2.52 -1.44 0.06; O 2.27 1.39 -1.19; O 2.22 -0.69 1.87; O -0.31 -2.30 2.21; In -1.68 2.50 -1.62; O -0.57 1.46 -3.07; O 1.58 2.09 2.31", "H's_wavenumbers_cm⁻¹": [1907, 1320, 1288], "formation_energy_eV": {"r²SCAN": -1.23, "HSE06": -1.17, "DD-PBE0": -0.88, "HISS": -0.94, "HSE06, relaxed": -1.11}, "of_which_the_images'_correction_in_r²SCAN_eV": 0.05}, {"charge": "0", "searched_without": "any start from the hydroxyl beside trapped electrons, which with one electron may be a form too, and the lowest", "starting_structures": "2, of which 2 gave electrons to the conduction band", "no_form": "r²SCAN found none here, and the hybrids weren't tried."}, {"charge": "−1", "searched_as": "H⁻ on metal", "starting_structures": "45, of which 6 went to another place or bonding and 15 gave electrons to the conduction band", "hydrogen_is": "H on metal", "hydrogen": [{"nearest_O_Å": 2.44, "its_metals": "Zn at 1.68 Å (4 O), In at 1.79 Å (4 O)", "Bader_charge_e": -0.43}], "from_the_chosen_site_Å": 2.21, "film's_change": {"furthest_move": "O by 0.40 Å", "bonds_broken": "1 In–O"}, "atoms_within_3.5_Å_xyz": "H 0.00 0.00 0.00; Zn 1.00 1.12 -0.75; In -0.85 -1.49 0.54; O -1.06 1.75 -1.32; O 1.14 -2.24 0.04; O 0.81 -0.14 2.43; O 0.81 2.45 0.69; Zn 1.07 -1.58 -1.90; O -0.79 -0.99 -2.42; O -2.67 -0.55 0.23; Zn -1.14 2.49 0.50; Zn -2.36 0.18 -1.55; O 2.89 0.44 0.09; In 2.37 -1.12 1.37; O 1.82 0.22 -2.32; O -1.77 1.40 2.37; Zn 1.20 1.76 2.64", "H's_wavenumbers_cm⁻¹": [1891, 744, 582], "highest_filled_Kohn–Sham_level_with_over_8%_on_H,_where_near_or_over_the_valence_edge_eV": {"r²SCAN": -0.77, "HSE06": -1.59, "DD-PBE0": -2.26, "HISS": -2.41, "HSE06, relaxed": -1.65}, "formation_energy_eV": {"r²SCAN": 1.4, "HSE06": 1.25, "DD-PBE0": 0.95, "HISS": 0.79, "HSE06, relaxed": 1.21}, "of_which_the_images'_correction_in_r²SCAN_eV": 0.11, "to_add_for_a_free_energy_eV": {"for its H, against 0.05 bar of H₂": {"100 °C": 0.31, "250 °C": 0.43}}}, {"charge": "−1", "searched_as": "a hydroxyl beside two trapped electrons", "starting_structures": "102, of which 65 gave electrons to the conduction band, 3 went to another place or bonding and 2 trapped their charge elsewhere in the film", "hydrogen_is": "a hydroxyl", "hydrogen": [{"nearest_O_Å": 0.976, "next_O_Å": 2.04, "between_those_O_Å": 2.74, "nearest_O's_metals": "In at 2.15 Å (6 O), In at 2.23 Å (5 O), In at 2.43 Å (5 O)", "Bader_charge_e": 0.59}], "trapped_electrons": {"of_the_highest_filled_level": "In with 4 O has 19% (and gains 0.61 e), In with 5 O has 12% (and gains 0.34 e)", "closest_of_those_metals": "In–In at 2.80 Å, against 3.51 in the perfect film"}, "from_the_chosen_site_Å": 2.17, "film's_change": {"furthest_move": "O by 2.12 Å", "move_over_0.5_Å": "6 O, 3 Zn and 2 In", "bonds_broken": "4 In–O and 3 Zn–O", "bonds_made": "3 In–O and 3 Zn–O"}, "atoms_within_3.5_Å_xyz": "H 0.00 0.00 0.00; O -0.81 0.06 0.55; O 1.48 -1.40 0.16; In -0.10 -1.98 1.66; In -0.93 2.11 1.21; O -1.12 -1.32 -2.02; O 1.31 1.60 1.71; Zn 0.06 1.56 -2.22; In -2.55 -0.81 -0.54; Zn 2.52 0.21 1.05; O 1.88 1.13 -1.84; In 0.16 -2.73 -1.36; O -0.85 2.81 -1.09; O -1.91 -2.54 0.43", "H's_wavenumbers_cm⁻¹": [3552, 952, 778], "trapped_electrons'_Kohn–Sham_level_eV": {"r²SCAN": 0.16, "HSE06": -0.32, "DD-PBE0": -0.94, "HISS": -0.74}, "formation_energy_eV": {"r²SCAN": 1.05, "HSE06": 0.79, "DD-PBE0": 0.5, "HISS": 0.48}, "of_which_the_images'_correction_in_r²SCAN_eV": 0.11, "relaxed_at_+1,_in_r²SCAN_at_the_lower_cutoff": {"over_the_form_given_at_+1_eV": 1.29, "film's_furthest_atom_from_its_first_place_Å": 1.94}}], "level_(+1/−1)_from_the_conduction_edge_eV": {"r²SCAN": 1.14, "HSE06": 0.98, "DD-PBE0": 0.69, "HISS": 0.71}, "that_level_with_each_form_at_−1_eV": {"searched as H⁻ on metal": {"r²SCAN": 1.31, "HSE06": 1.21, "DD-PBE0": 0.91, "HISS": 0.86, "HSE06, relaxed": 1.16}, "searched as a hydroxyl beside two trapped electrons": {"r²SCAN": 1.14, "HSE06": 0.98, "DD-PBE0": 0.69, "HISS": 0.71}}, "stable_charge_at_the_conduction_edge,_before_any_hop": {"r²SCAN": "+1", "HSE06": "+1", "DD-PBE0": "+1", "HISS": "+1"}, "those_methods_agree_on_it": true, "notes": ["At charge +1, the film doesn't go back once the defect is undone, but in r²SCAN stays 0.29 eV over where it began.", "In the second form at −1, in r²SCAN, the highest filled level lies over the conduction edge or within 0.3 eV of it, so in a larger cell the band may take its electrons.", "In the second form at −1, relaxing in HSE06 led to another structure, with a move of 0.7 Å, so that has no value.", "In the second form at −1, the film doesn't go back once the defect is undone, but in r²SCAN stays 0.93 eV over where it began."], "note_on_the_runs": "A run of rough relaxations has up to four, with the time of all and the steps of the longest.", "run_times": ["rough r²SCAN relaxations of a search, in our DFT code, 31 runs (162 to 163 atoms): 35 to 498 s each on 8 vCPUs (AMD EPYC, Intel Xeon).", "relaxations with a learned potential, and not DFT, 2 runs (163 atoms): 7 s each on one shared H100.", "r²SCAN relaxation and single point, in our DFT code, 6 runs (162 to 163 atoms): 157 to 334 s each on 8 vCPUs (AMD EPYC, Intel Xeon).", "single points in HSE06, DD-PBE0, HISS, with the search for lower states, in our DFT code, 3 runs (162 to 163 atoms): 35 to 51 s each on one H200.", "HSE06 relaxation and single point, in our DFT code, 3 runs (162 to 163 atoms): 19 to 25 s each on one H200.", "r²SCAN force constants by finite differences, in our DFT code, 3 runs (163 atoms): 145 to 412 s each on 8 vCPUs (AMD EPYC, Intel Xeon).", "the molecule H₂ in each method, in our DFT code (2 atoms): 56 s on one H200.", "rough r²SCAN relaxations of a search, in our DFT code, 28 runs (162 to 163 atoms): 120 to 2,104 s each on 4 vCPUs (AMD EPYC, Intel Xeon).", "single points in HSE06, DD-PBE0, HISS, with the search for lower states, in our DFT code (163 atoms): 47 s on one H100.", "HSE06 relaxation and single point, in our DFT code (163 atoms): 24 s on one H100.", "single points in r²SCAN, HSE06, DD-PBE0, HISS, with the search for lower states, in our DFT code (162 atoms): 109 s on one H200.", "single points in HSE06, with the search for lower states, in our DFT code (162 atoms): 41 s on one H200."]}